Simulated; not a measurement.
{"material": "amorphous Ge₃₂Te₅₀S₁₈", "family": "infrared chalcogenide glasses", "design": {"base": "Te", "second": "S", "second_percent": 18, "third": "Ge", "third_percent": 32, "fourth": null, "fourth_percent": 0}, "nominal_atomic_percent": {"Ge": 32.0, "S": 18.0, "Te": 50.0}, "method": "One cell of this glass, which learned potentials quenched from the melt and DFT then relaxed. One cell's values scatter about the glass's. The melts were cooled under a load, which was chosen to bring six trial glasses near their measured densities. So fast a quench leaves more disorder than a real glass has, and the composition may really crystallise or unmix. VASP then calculated the cells in r²SCAN+rVV10 at one k-point, without spin. A cell counts as relaxed if no force is over 0.15 eV/Å. A learned potential proposes how the ions follow a strain or a field, and directions in which it slides are pinned. That can leave one cell's modulus a fifth too high. The moduli are Voigt's averages, an upper bound. Neighbours are counted within 0.4 Å of the sum of their covalent radii but not across four-membered rings, and their means are over the atoms. The mean bond length averages each kind of bond's median. The formation energy is from the elements' crystals and molecules, whose runs had their own cutoff and k-meshes, with no correction. The electrons' responses are plain r²SCAN's. The spectrum is of independent electrons on a finer mesh, with the empty bands raised by HSE06's shift. Tauc's line is fitted where α is 100,000 to 400,000 per cm. The index is at 1550 nm, from that spectrum alone. The index leaves out the defects' absorption, below the Tauc gap or under 0.25 eV in r²SCAN. A nearly gapless cell's index can be a fifth from the others'.", "check_against_measurements": {"summary": "Against measurements on chalcogenide films and glasses, this method's mean error, and its root-mean-square error in a change, were: density 3% low and 4% (32 cases, and 1 with no value); Young's modulus 14% low and 20% (32 cases); index 7% high and 11% (18 cases); dielectric constant κ 4% high and 24% (8 cases, and 2 with no value); Tauc gap 22% low and 29% (27 cases). Over amorphous materials of all sorts, they were 1% high and 2% for 50 bond lengths, and 1% high and 13% for 53 coordination numbers. Between like materials the Tauc gap did no better than predicting no change. There were too few cases to judge dielectric constant κ. No formation energy or thermal conductivity was compared.", "properties": {"density": {"bar": "met", "least_change_taken_as_resolved": "10%"}, "Young's modulus": {"bar": "missed, with an error in a change of 20%, against a bar of 13% and 44% for predicting no change", "least_change_taken_as_resolved": "22%"}, "refractive index": {"bar": "missed, with an error in a change of 11%, against a bar of 3.5% and 22% for predicting no change", "least_change_taken_as_resolved": "13%"}, "mean bond length": {"bar": "missed, with an error in a change of 2.7% among films, against a bar of 2% and 22% for predicting no change", "least_change_taken_as_resolved": "4%"}, "mean coordination number": {"bar": "missed, with an error in a change of 13% (15% among films), against a bar of 10% and 69% for predicting no change", "least_change_taken_as_resolved": "17%"}}, "failed": {"Tauc gap, between like materials": "an error in a change of 29%, against a bar of 9% and 24% for predicting no change"}}, "atoms_in_the_cell": {"Ge": 32, "S": 18, "Te": 50}, "density_g_per_cm3": 4.896, "youngs_modulus_gpa": 23.612, "mean_coordination": 2.66, "mean_bond_length_angstrom": 2.545, "formation_energy_ev_per_atom": -0.024, "bulk_modulus_gpa": 17.472, "shear_modulus_gpa": 9.261, "failures": [], "structure_from_the_learned_potential": {"cubic_cell_side_angstrom": 14.592, "positions_angstrom": {"Ge": [[4.609, 13.131, 3.671], [8.829, 13.786, 10.535], [4.427, 7.61, 14.326], [1.043, 14.362, 3.6], [1.279, 4.748, 4.272], [13.956, 11.178, 4.815], [0.238, 4.28, 10.895], [9.716, 5.623, 2.182], [12.839, 14.104, 6.97], [8.654, 6.045, 14.01], [12.81, 11.075, 8.714], [7.403, 11.161, 3.594], [2.559, 10.774, 1.122], [12.543, 6.093, 3.773], [13.346, 7.937, 11.684], [9.02, 0.871, 6.957], [6.605, 1.6, 4.57], [10.903, 9.499, 9.376], [2.314, 13.915, 12.209], [2.059, 8.986, 11.935], [0.305, 12.322, 9.629], [7.52, 7.622, 8.098], [4.141, 7.838, 9.435], [2.7, 1.742, 5.159], [2.502, 11.121, 9.294], [10.245, 4.234, 5.667], [11.073, 11.458, 1.835], [2.224, 4.812, 7.673], [4.057, 13.379, 14.091], [10.705, 11.041, 12.527], [7.859, 2.963, 7.541], [6.561, 5.637, 11.321]], "S": [[3.293, 10.743, 11.391], [6.557, 3.504, 5.772], [0.301, 12.873, 11.827], [2.537, 2.637, 7.351], [10.255, 7.102, 0.584], [4.5, 11.252, 0.085], [11.462, 12.522, 7.675], [9.338, 4.567, 7.848], [0.412, 5.378, 8.951], [1.583, 6.147, 6.001], [11.544, 4.426, 2.595], [8.58, 0.558, 4.78], [8.044, 4.625, 1.075], [6.683, 13.042, 2.662], [0.341, 9.01, 10.515], [3.228, 7.162, 11.407], [4.867, 0.361, 5.342], [9.464, 9.86, 11.095]], "Te": [[13.291, 9.996, 2.525], [6.243, 14.483, 13.184], [3.516, 3.737, 3.536], [1.415, 8.728, 14.466], [11.108, 8.28, 3.832], [12.579, 5.432, 6.28], [9.922, 11.697, 4.175], [13.513, 9.487, 6.765], [12.88, 2.536, 10.846], [1.894, 1.711, 13.309], [9.203, 5.081, 11.707], [5.721, 3.779, 13.184], [3.052, 9.676, 3.465], [6.884, 7.731, 13.164], [0.236, 6.414, 2.601], [6.242, 9.278, 9.764], [6.522, 2.472, 9.72], [12.164, 13.567, 0.779], [0.529, 14.459, 8.144], [9.096, 11.158, 0.014], [4.632, 5.462, 8.475], [1.087, 12.947, 1.136], [5.079, 7.521, 2.368], [3.845, 0.435, 1.686], [2.641, 3.332, 11.236], [10.509, 2.514, 14.432], [8.768, 1.748, 11.154], [2.546, 9.039, 7.761], [3.387, 0.236, 9.967], [11.458, 1.663, 7.359], [12.962, 13.626, 4.368], [6.056, 10.931, 5.806], [11.285, 13.283, 11.327], [6.223, 1.985, 2.003], [8.085, 13.334, 8.085], [11.871, 7.143, 9.737], [4.411, 12.673, 8.577], [14.295, 5.9, 12.952], [12.757, 9.783, 13.476], [3.751, 5.034, 0.009], [14.063, 2.833, 4.62], [0.044, 1.872, 2.098], [9.584, 14.484, 0.28], [13.084, 2.052, 13.595], [8.948, 6.474, 4.51], [1.878, 11.761, 5.025], [7.157, 12.224, 11.892], [9.439, 9.327, 7.289], [5.956, 8.204, 5.963], [7.341, 9.068, 2.005]]}}, "structure_relaxed_by_dft": {"cubic_cell_side_angstrom": 14.656, "positions_angstrom": {"Ge": [[4.605, 13.1, 3.684], [8.881, 13.92, 10.577], [4.533, 7.962, 14.078], [1.083, 14.3, 3.641], [1.24, 4.678, 4.327], [14.088, 11.178, 4.854], [0.248, 4.303, 10.973], [9.791, 5.705, 2.309], [12.846, 14.144, 7.006], [8.745, 6.042, 14.199], [12.833, 11.099, 8.768], [7.511, 11.364, 3.607], [2.564, 10.743, 1.02], [12.632, 6.198, 3.87], [13.279, 7.962, 11.742], [8.97, 0.885, 6.988], [6.538, 1.595, 4.603], [10.901, 9.554, 9.388], [2.341, 13.979, 12.215], [1.967, 8.879, 11.887], [0.248, 12.353, 9.68], [7.492, 7.681, 7.93], [4.157, 7.821, 9.417], [2.657, 1.634, 5.233], [2.434, 11.14, 9.327], [10.272, 4.264, 5.716], [11.025, 11.355, 1.72], [2.274, 4.751, 7.737], [4.055, 13.41, 14.087], [10.78, 11.251, 12.579], [7.862, 3.005, 7.581], [6.742, 5.614, 11.391]], "S": [[3.242, 10.637, 11.385], [6.546, 3.512, 5.793], [0.321, 12.94, 11.873], [2.618, 2.563, 7.435], [10.362, 7.135, 0.668], [4.515, 11.282, 14.648], [11.517, 12.46, 7.553], [9.341, 4.624, 7.894], [0.471, 5.359, 9.0], [1.641, 6.07, 6.04], [11.635, 4.502, 2.72], [8.482, 0.488, 4.823], [8.091, 4.699, 1.243], [6.619, 13.105, 2.556], [0.25, 8.862, 10.452], [3.185, 7.069, 11.318], [4.806, 0.338, 5.385], [9.551, 10.02, 11.127]], "Te": [[13.416, 10.017, 2.562], [6.21, 14.57, 13.161], [3.415, 3.564, 3.509], [1.394, 8.626, 14.441], [11.252, 8.422, 3.855], [12.639, 5.46, 6.374], [10.011, 11.888, 4.109], [13.679, 9.503, 6.806], [13.035, 2.484, 10.899], [1.914, 1.662, 13.424], [9.398, 5.002, 11.936], [5.808, 3.935, 13.425], [3.264, 9.633, 3.317], [7.101, 7.756, 13.188], [0.281, 6.48, 2.727], [6.298, 9.165, 9.849], [6.549, 2.593, 9.808], [12.182, 13.417, 0.556], [0.457, 14.516, 8.217], [8.97, 11.188, 14.524], [4.707, 5.511, 8.346], [1.122, 12.961, 1.133], [5.171, 7.675, 2.055], [3.788, 0.372, 1.69], [2.636, 3.352, 11.405], [10.672, 2.489, 0.054], [8.779, 1.823, 11.258], [2.547, 9.071, 7.757], [3.319, 0.283, 9.95], [11.433, 1.604, 7.473], [13.134, 13.657, 4.377], [6.141, 11.219, 5.85], [11.361, 13.449, 11.249], [6.141, 1.975, 2.023], [8.056, 13.426, 8.147], [11.752, 7.159, 9.814], [4.41, 12.693, 8.737], [14.233, 5.903, 13.015], [12.866, 9.949, 13.447], [3.76, 5.387, 14.545], [14.005, 2.899, 4.832], [14.539, 1.747, 2.346], [9.671, 14.529, 0.236], [13.17, 2.065, 13.652], [9.07, 6.579, 4.647], [1.959, 11.765, 5.052], [7.273, 12.292, 12.019], [9.431, 9.471, 7.288], [5.822, 8.511, 5.886], [7.614, 9.143, 2.289]]}}, "run_times": ["melt and quench on a learned NEP in LAMMPS, and an anneal on PET-MAD-S 1.6, 6 runs (100 atoms): 973 to 1,329 s each on 4 vCPUs (AMD EPYC).", "r²SCAN+rVV10 relaxation in VASP, 6 runs (100 atoms): 901 to 2,391 s each on 16 vCPUs (AMD EPYC).", "a step, with no result, 4 runs: 119 to 194 s each on 16 vCPUs (AMD EPYC).", "r²SCAN+rVV10 elastic constants in VASP, 6 runs (100 atoms): 951 to 1,457 s each on 16 vCPUs (AMD EPYC, Intel Xeon).", "HSE06 levels in VASP, 4 runs (100 atoms): 160 to 216 s each on 16 vCPUs (AMD EPYC, Intel Xeon).", "r²SCAN optical spectrum in VASP, 4 runs (100 atoms): 453 to 979 s each on 16 vCPUs (AMD EPYC, Intel Xeon)."]}